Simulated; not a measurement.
{"formula": "CsCoCl3·2H2O", "space_group": "Pcca", "property": "refractive index and optical absorption", "method": {"name": "r²SCAN+U by independent particles, moved to HSE06's gap, without excitons, local fields, phonons or spin–orbit coupling", "program": "dft", "known_error": "We have no test on magnets, and in our tests on 54 other crystals with direct gaps over 1.2 eV, it missed the refractive index measured below the gap by 3% on average."}, "notes": ["In a magnet one shift for all transitions is crude, and those within an ion's own shell, which colour many such crystals, are missing.", "The onsets share the error of HSE06's gap. In our tests on 44 magnetic insulators of 3d metals, HSE06 missed the measured gap, mostly an edge of absorption, by 0.7 eV on average, and was usually too wide.", "Coordinates of k are in the reciprocal axes of the conventional cell.", "The remaining notes are on the crystal's structure and ground state.", "In our tests on five chlorides and bromides, the gap in r²SCAN with a U was up to 1.5 eV too narrow.", "r²SCAN+U can choose the wrong magnetic order, or give one to a crystal that really has none."], "caution": "Some of these results are doubtful; see the notes after them.", "values": {"refractive_index_at_long_wavelengths": 1.66, "electronic_permittivity": 2.74, "refractive_index_at_589_nm": 1.68, "refractive_index_at_589_nm_by_polarisation": {"along a": 1.71, "along b": 1.64, "along c": 1.67}, "birefringence_at_long_wavelengths": 0.063, "birefringence_at_589_nm": 0.067, "abbe_number": 48, "onset_of_direct_absorption_at_1_per_μm_eV": 4.77, "onset_above_band_gap_eV": 0.09, "onset_of_direct_absorption_at_10_per_μm_eV": 5.89, "direct_absorption_at_589_nm_per_μm": 0, "efficiency_of_an_ideal_solar_cell_0.5_μm_thick_by_direct_absorption_percent": 0.0}, "structure": {"cell": {"a": 8.841, "b": 7.208, "c": 11.461}, "sites": [["Cs", "4d", 0.25, 0, 0.1476], ["Co", "4c", 0, 0.4779, 0.25], ["O", "8f", 0.0653, 0.3097, 0.8652], ["H", "8f", 0.0201, 0.3162, 0.9429], ["H", "8f", 0.1748, 0.3025, 0.8777], ["Cl", "4e", 0.25, 0.5, 0.1521], ["Cl", "8f", 0.0868, 0.241, 0.389]], "relaxed_in": "r²SCAN+U (U = 2.3 eV on Co)", "starting_structure": "a calculated one from the Materials Cloud three-dimensional crystals database, as copied in the data set Massive Atomic Diversity"}, "ground_state": {"method": "r²SCAN+U", "program": "dft", "energy_above_hull_meV_per_atom": 0, "magnetic_order": "antiferromagnetic"}, "notes_on_the_results": {"notes": ["Every transition is moved up by 1.10 eV, which makes the least direct gap 4.69 eV, as in HSE06. The band gap in HSE06 is 4.67 eV, and without phonons nothing is absorbed between the two.", "The transition across r²SCAN+U's least direct gap, at the zone-boundary point k = (0, 0.5, 0), is forbidden or nearly so: its Kane energy 2|p|²/m is under 0.01 eV. No transition at that point up to 3.0 eV higher has a mean Kane energy of 1 eV.", "Some polarisation reaches 1 per μm at 4.75 eV, but from 5.12 to 5.30 eV none does, and only at 5.52 eV do they all. By axis, it is first reached at 4.75 eV along a, 5.52 eV along b and 4.78 eV along c. In between, the strongest absorption falls back to 0.01 per μm, at 5.23 eV.", "Up to 12 eV, the mean ε₂, smoothed, has 5 peaks, of which the lowest in energy and the most prominent are 0.50 at 5.9 eV, 0.71 at 6.4 eV, 1.0 at 7.2 eV and 3.3 at 10.8 eV.", "A weaker band lies below the main absorption, and the onset at 1 per μm may be either's."]}, "run_times": {"this_property": ["HSE06 single point with band energies (44 atoms, 8 k-points, bands at 4 k-points, spin-polarised): 94 s on 32 vCPUs (AMD EPYC).", "r²SCAN+U single point with independent-particle optics, 2 runs (44 atoms, 72 k-points, spin-polarised): 3.2 min (1 k-point for the optics, 101 empty bands) and 51 min (167 empty bands) on 16 vCPUs (AMD EPYC).", "Together these used 15 vCPU-hours."]}}